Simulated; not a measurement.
{"formula": "Co3O2(BO3)", "space_group": "Pbam", "property": "a calculation that gave no result", "of": {"calculation": "magnetocrystalline anisotropy", "settings": {"functional": "r2SCAN", "self-consistent": false}}, "method": {"name": "magnetocrystalline anisotropy, for the crystal as relaxed in r²SCAN+U (U = 2.3 eV on Co)", "program": "dft"}, "notes": ["The remaining notes are on the crystal's structure and ground state.", "In our tests on oxides, the gap in r²SCAN with a U missed measured ones by 0.5 eV on average, and was about as often too wide as too narrow.", "r²SCAN+U can choose the wrong magnetic order, or give one to a crystal that really has none."], "structure": {"cell": {"a": 9.318, "b": 12.009, "c": 2.962}, "sites": [["Co", "2a", 0, 0, 0], ["Co", "2d", 0, 0.5, 0.5], ["Co", "4g", 0.2428, 0.3878, 0], ["Co", "4h", 0.0029, 0.7762, 0.5], ["B", "4g", 0.235, 0.6394, 0], ["O", "4g", 0.1189, 0.1415, 0], ["O", "4g", 0.1586, 0.5403, 0], ["O", "4g", 0.1608, 0.7388, 0], ["O", "4h", 0.1165, 0.3585, 0.5], ["O", "4h", 0.1249, 0.9194, 0.5]], "relaxed_in": "r²SCAN+U (U = 2.3 eV on Co)", "starting_structure": "a measured one from the Crystallography Open Database"}, "ground_state": {"method": "r²SCAN+U", "program": "dft", "energy_above_hull_meV_per_atom": 27, "magnetic_order": "ferrimagnetic"}, "notes_on_the_results": {"notes": ["The anisotropy is not settled, since the spins' response to spin–orbit coupling comes out unstable. An unstable response may be the method's fault, or the calculated collinear order may be no minimum."]}, "run_times": {"this_calculation": ["r²SCAN single point with force-theorem magnetic anisotropy, stopped by an error, 3 runs (36 atoms, 32 k-points, spin-polarised): 99 s to 5.2 min each on 16 vCPUs (AMD EPYC), summing to 11 min."]}}